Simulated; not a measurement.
{"material": "amorphous Sn₀.₆Al₀.₄O₁.₈ on 4H-SiC", "family": "amorphous insulators on GaN and silicon carbide", "design": {"channel": "4H-SiC", "host": "Sn", "guest": "Al", "share": 0.4, "nitrogen": 0}, "what": "one cell of amorphous Sn₀.₆Al₀.₄O₁.₈", "formula": "Al16Sn24O72", "method": "Quenched from the melt with the learned potential PET-MAD, which also gave the vibrations, and relaxed with its cell in r²SCAN (our DFT code). The gap with vibrations is from one snapshot, so its difference from the gap at rest is noisy. A gap is at Γ. It passes over one filled level for every 20 anions, and up to as many empty ones that are spread over fewer than ten atoms. The optical permittivity is from r²SCAN in VASP.", "check_against_measurements": {"summary": "Barriers for holes were compared with 18 photoemission values from three groups, mostly of simple oxides on GaN. A change of insulator within one group's values was 0.63 eV off, against 1.03 eV for predicting no change, but among the metal oxides alone it was hardly better than predicting no change. Barriers for electrons failed the same check (1.6 eV off, no better than no change), and oxynitrides, the interface's own dipole and the other properties are unchecked.", "properties": {"barrier for holes": {"bar": "missed, with an error in a change of 0.63 eV, where 0.5 was allowed and predicting no change gives 1.03", "least_change_taken_as_resolved": "0.65 eV"}}, "failed": {"barrier for electrons": "an error in a change of 1.63 eV, against a bar of 0.50 and 1.60 for predicting no change"}}, "known_limit": "Against 12 measured cases on GaN and SiC, ten of this method's conduction edges were within about 0.8 eV, as often high as low. MgO's was about 3 eV too low, and that of an oxide of Al and Ti 1.5 eV too high. So a change in the barrier for electrons between insulators was no better than predicting none.", "caveats": ["By our own rule, a cell is partly crystallised if its cations' strongest Bragg peak is over half a perfect crystal's. Glassy ones have 0.15 to 0.4 of it, and some lie between.", "The hybrid's gaps of these glasses can miss those of real films by about 2 eV either way. Silica's is 9.9 eV against a measured 8.9 (Afanas'ev and Stesmans, 2000), and MgO's barriers on GaN are 2.3 eV for holes and 0.1 for electrons, against a measured 1.2 and 2.8 (Supardan and colleagues, 2019)."], "quench_ps": 14.1, "partly_crystallised": false, "density_g_cm3": 5.31, "optical_permittivity_zz": 3.664, "gap_ev": {"r2scan": 2.005, "hse06": 3.074, "dielectric_dependent_pbe0": 4.034, "dielectric_dependent_pbe0_with_vibrations": 3.838}, "cations": {"Al": {"anions_around": 4.812, "median_bond_angstrom": 1.838}, "Sn": {"anions_around": 5.708, "median_bond_angstrom": 2.06}}, "largest_force_left_ev_angstrom": 0.041, "structure_from_learned_potential": {"lattice_angstrom": [[11.182, 0.0, 0.0], [0.0, 11.182, 0.0], [0.0, 0.0, 11.182]], "sites_fractional": [["Al", 0.6415, 0.3745, 0.4951], ["O", 0.1254, 0.7983, 0.245], ["Sn", 0.4406, 0.913, 0.0962], ["O", 0.9444, 0.901, 0.3941], ["Sn", 0.0987, 0.4305, 0.6816], ["Al", 0.7894, 0.3483, 0.9351], ["Al", 0.3184, 0.1927, 0.0627], ["O", 0.9313, 0.3337, 0.9902], ["O", 0.7739, 0.5053, 0.9066], ["O", 0.0917, 0.3733, 0.1571], ["O", 0.6171, 0.8619, 0.0699], ["Sn", 0.2349, 0.8636, 0.6495], ["Sn", 0.6482, 0.5456, 0.7696], ["O", 0.7004, 0.8538, 0.4708], ["O", 0.8994, 0.1538, 0.7262], ["O", 0.105, 0.0486, 0.6119], ["O", 0.0801, 0.5818, 0.0243], ["Sn", 0.8969, 0.0148, 0.5295], ["O", 0.6246, 0.1013, 0.199], ["Al", 0.4538, 0.7394, 0.7287], ["O", 0.5506, 0.1296, 0.7415], ["O", 0.7505, 0.4457, 0.157], ["Al", 0.0178, 0.7378, 0.5836], ["Sn", 0.0991, 0.3984, 0.9791], ["O", 0.1314, 0.8134, 0.9998], ["O", 0.359, 0.2095, 0.2152], ["O", 0.3304, 0.5749, 0.9248], ["O", 0.3533, 0.9915, 0.6545], ["O", 0.7205, 0.2817, 0.8111], ["O", 0.152, 0.3042, 0.5691], ["Sn", 0.0396, 0.2015, 0.1894], ["Sn", 0.1798, 0.6881, 0.8842], ["O", 0.5755, 0.5176, 0.449], ["O", 0.0183, 0.0275, 0.163], ["O", 0.5039, 0.5959, 0.6674], ["Sn", 0.166, 0.4346, 0.3149], ["Al", 0.8338, 0.0213, 0.8108], ["O", 0.2949, 0.4678, 0.679], ["Sn", 0.6446, 0.9903, 0.338], ["O", 0.3118, 0.457, 0.4401], ["O", 0.1286, 0.2578, 0.3418], ["O", 0.9194, 0.8613, 0.6281], ["Sn", 0.0747, 0.1291, 0.7714], ["Al", 0.7216, 0.7624, 0.1551], ["O", 0.7677, 0.6499, 0.6773], ["O", 0.5706, 0.8512, 0.7117], ["Al", 0.841, 0.2393, 0.4152], ["Sn", 0.7383, 0.8279, 0.6468], ["Sn", 0.4913, 0.6039, 0.0044], ["Sn", 0.3562, 0.409, 0.8427], ["O", 0.6755, 0.2722, 0.0164], ["Al", 0.1006, 0.891, 0.3642], ["O", 0.4606, 0.9449, 0.9167], ["O", 0.1508, 0.1772, 0.043], ["Sn", 0.3379, 0.322, 0.5708], ["Sn", 0.6299, 0.518, 0.2753], ["Al", 0.3682, 0.6404, 0.2241], ["O", 0.1219, 0.519, 0.8324], ["Sn", 0.4202, 0.6023, 0.501], ["O", 0.5143, 0.2964, 0.5573], ["O", 0.8739, 0.6841, 0.1177], ["O", 0.2332, 0.5682, 0.215], ["O", 0.3663, 0.748, 0.5891], ["O", 0.3193, 0.7817, 0.8057], ["O", 0.2824, 0.3484, 0.9924], ["O", 0.7137, 0.6732, 0.2948], ["O", 0.8886, 0.6882, 0.4758], ["O", 0.1358, 0.8135, 0.5033], ["O", 0.9817, 0.0238, 0.8875], ["O", 0.1873, 0.025, 0.3736], ["O", 0.8074, 0.4043, 0.436], ["O", 0.5289, 0.4553, 0.8843], ["O", 0.4775, 0.5278, 0.1731], ["O", 0.1085, 0.2984, 0.8145], ["Sn", 0.3669, 0.0868, 0.3417], ["O", 0.3447, 0.254, 0.7442], ["O", 0.1053, 0.7597, 0.7262], ["Sn", 0.0547, 0.6543, 0.183], ["Sn", 0.8579, 0.5287, 0.5559], ["O", 0.2129, 0.0433, 0.8539], ["O", 0.7051, 0.436, 0.6387], ["O", 0.4491, 0.1794, 0.9512], ["O", 0.9702, 0.1728, 0.4802], ["O", 0.8727, 0.2459, 0.2545], ["O", 0.7907, 0.8589, 0.827], ["O", 0.6578, 0.6409, 0.0685], ["O", 0.9216, 0.3919, 0.6671], ["O", 0.7519, 0.0141, 0.6493], ["O", 0.4619, 0.9448, 0.2733], ["O", 0.5596, 0.6956, 0.8632], ["Al", 0.7932, 0.5615, 0.0551], ["Sn", 0.1203, 0.9892, 0.0172], ["O", 0.3982, 0.7375, 0.0999], ["O", 0.7813, 0.0865, 0.4018], ["O", 0.7258, 0.2333, 0.5534], ["O", 0.7609, 0.8799, 0.2515], ["Al", 0.8083, 0.283, 0.6827], ["O", 0.026, 0.5441, 0.324], ["Al", 0.5876, 0.1467, 0.5871], ["Al", 0.6111, 0.1839, 0.8902], ["Sn", 0.3861, 0.0795, 0.8043], ["Al", 0.1373, 0.1595, 0.4793], ["O", 0.4244, 0.6924, 0.3538], ["O", 0.7052, 0.0545, 0.9036], ["O", 0.0343, 0.574, 0.5917], ["O", 0.2982, 0.0177, 0.0869], ["Al", 0.8124, 0.788, 0.3773], ["O", 0.3043, 0.1733, 0.4827], ["O", 0.6215, 0.3364, 0.3255], ["Sn", 0.6271, 0.8859, 0.8899], ["Sn", 0.704, 0.2559, 0.1878], ["O", 0.5301, 0.0724, 0.4554]]}, "structure_after_r2scan": {"lattice_angstrom": [[11.09, 0.079, -0.115], [0.079, 11.036, 0.272], [-0.115, 0.272, 11.334]], "sites_fractional": [["Al", 0.6333, 0.3737, 0.5111], ["O", 0.1182, 0.8135, 0.2371], ["Sn", 0.4516, 0.9168, 0.1009], ["O", 0.9371, 0.9049, 0.3928], ["Sn", 0.0841, 0.4154, 0.6842], ["Al", 0.7954, 0.3439, 0.9367], ["Al", 0.3237, 0.1932, 0.0636], ["O", 0.9368, 0.3216, 0.0006], ["O", 0.7802, 0.5036, 0.9083], ["O", 0.1019, 0.379, 0.1514], ["O", 0.6253, 0.8645, 0.0681], ["Sn", 0.2281, 0.8734, 0.6442], ["Sn", 0.6488, 0.5532, 0.7739], ["O", 0.6948, 0.8447, 0.4662], ["O", 0.8932, 0.1207, 0.7309], ["O", 0.1087, 0.0456, 0.6168], ["O", 0.0785, 0.574, 0.9923], ["Sn", 0.8811, 0.0172, 0.518], ["O", 0.6128, 0.0964, 0.1914], ["Al", 0.4518, 0.7546, 0.7234], ["O", 0.5517, 0.131, 0.7472], ["O", 0.7518, 0.4413, 0.1543], ["Al", 0.0094, 0.7399, 0.5913], ["Sn", 0.1097, 0.3814, 0.9759], ["O", 0.1351, 0.8012, 0.0084], ["O", 0.3578, 0.2077, 0.2161], ["O", 0.3383, 0.5803, 0.9307], ["O", 0.3507, 0.9997, 0.6622], ["O", 0.7305, 0.2766, 0.814], ["O", 0.1506, 0.3073, 0.5719], ["Sn", 0.0367, 0.2108, 0.1889], ["Sn", 0.1845, 0.6864, 0.8799], ["O", 0.562, 0.5073, 0.4439], ["O", 0.0186, 0.0343, 0.1702], ["O", 0.5287, 0.6316, 0.6567], ["Sn", 0.1644, 0.4445, 0.305], ["Al", 0.8434, 0.0088, 0.8451], ["O", 0.3499, 0.482, 0.6488], ["Sn", 0.6358, 0.9855, 0.3374], ["O", 0.3012, 0.4552, 0.4277], ["O", 0.1152, 0.2656, 0.3437], ["O", 0.9089, 0.8684, 0.6266], ["Sn", 0.0749, 0.1109, 0.7759], ["Al", 0.7312, 0.7623, 0.1526], ["O", 0.7758, 0.6564, 0.6885], ["O", 0.5659, 0.8681, 0.7141], ["Al", 0.8219, 0.2525, 0.4098], ["Sn", 0.728, 0.8339, 0.6452], ["Sn", 0.4975, 0.6049, 0.0116], ["Sn", 0.3566, 0.4238, 0.8325], ["O", 0.6782, 0.2694, 0.0142], ["Al", 0.0938, 0.8907, 0.3629], ["O", 0.4561, 0.942, 0.9204], ["O", 0.1527, 0.1825, 0.0466], ["Sn", 0.3382, 0.322, 0.564], ["Sn", 0.6516, 0.5055, 0.2878], ["Al", 0.378, 0.6371, 0.2287], ["O", 0.1745, 0.4932, 0.8125], ["Sn", 0.4146, 0.6032, 0.512], ["O", 0.5125, 0.2807, 0.556], ["O", 0.8804, 0.6889, 0.1038], ["O", 0.2394, 0.576, 0.1948], ["O", 0.359, 0.7593, 0.5875], ["O", 0.3163, 0.7857, 0.8012], ["O", 0.2926, 0.3446, 0.9829], ["O", 0.7265, 0.667, 0.2923], ["O", 0.8888, 0.689, 0.4821], ["O", 0.1258, 0.8122, 0.5064], ["O", 0.9895, 0.0125, 0.9095], ["O", 0.1823, 0.0243, 0.3799], ["O", 0.7981, 0.4251, 0.4356], ["O", 0.5319, 0.4587, 0.8822], ["O", 0.493, 0.5278, 0.1842], ["O", 0.0834, 0.2836, 0.8169], ["Sn", 0.3616, 0.0841, 0.3474], ["O", 0.3341, 0.2654, 0.7448], ["O", 0.0985, 0.7637, 0.731], ["Sn", 0.0696, 0.6707, 0.151], ["Sn", 0.8446, 0.533, 0.5666], ["O", 0.216, 0.0398, 0.8667], ["O", 0.6928, 0.4462, 0.6418], ["O", 0.4543, 0.1748, 0.9542], ["O", 0.9583, 0.1775, 0.4851], ["O", 0.8717, 0.2494, 0.2544], ["O", 0.7876, 0.8596, 0.8245], ["O", 0.6657, 0.6444, 0.0642], ["O", 0.9107, 0.3783, 0.6639], ["O", 0.7219, 0.0192, 0.6158], ["O", 0.4592, 0.9391, 0.277], ["O", 0.5588, 0.7011, 0.865], ["Al", 0.7993, 0.5604, 0.0536], ["Sn", 0.1268, 0.9841, 0.0392], ["O", 0.4106, 0.7397, 0.1055], ["O", 0.7673, 0.0955, 0.3909], ["O", 0.7281, 0.238, 0.5555], ["O", 0.7571, 0.8796, 0.251], ["Al", 0.8112, 0.2587, 0.6874], ["O", 0.0272, 0.5613, 0.295], ["Al", 0.5914, 0.1276, 0.5886], ["Al", 0.6131, 0.1824, 0.8921], ["Sn", 0.3844, 0.0855, 0.8079], ["Al", 0.1302, 0.164, 0.4791], ["O", 0.4063, 0.6934, 0.362], ["O", 0.7083, 0.0496, 0.9138], ["O", 0.0225, 0.5725, 0.6131], ["O", 0.3018, 0.0168, 0.0927], ["Al", 0.8122, 0.7854, 0.3764], ["O", 0.2966, 0.1761, 0.4799], ["O", 0.6459, 0.3177, 0.334], ["Sn", 0.6225, 0.8837, 0.8898], ["Sn", 0.7029, 0.2461, 0.1841], ["O", 0.5224, 0.0655, 0.4539]]}, "run_times": ["r²SCAN and HSE06 on the channel's crystal in our DFT code (8 atoms): 8 s on 16 vCPUs (Intel Xeon).", "melt, quench and vibrations of the glass with PET-MAD, 6 runs (112 atoms): 1,920 to 2,768 s each on 4 vCPUs (AMD EPYC).", "r²SCAN relaxation of the glass in our DFT code, 6 runs (112 atoms): 139 to 294 s each on 16 vCPUs (AMD EPYC, Intel Xeon).", "levels of the glass in our DFT code, once with HSE06 and twice with dielectric-dependent PBE0, 6 runs (112 atoms): 239 to 422 s each on 16 vCPUs (AMD EPYC, Intel Xeon).", "melt and quench of the insulator on the channel with PET-MAD, 10 runs (292 atoms): 765 to 1,965 s each on 16 vCPUs (AMD EPYC, Intel Xeon).", "r²SCAN relaxation of the stack in our DFT code, 10 runs (388 atoms): 215 to 1,196 s each on 16 vCPUs (AMD EPYC, Intel Xeon)."]}